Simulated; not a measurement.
{"formula": "SrMnGaP", "space_group": "P4/nmm", "property": "altermagnetism and spin splitting", "method": {"name": "r²SCAN+rVV10", "program": "dft", "known_error": "Its classing of a given order agreed with a second analysis for all 137 antiferromagnets in our tests, so it is as sure as the calculated order and structure."}, "notes": ["In the calculated order, spins are opposed in all of the Mn–Mn pairs at 2.76 Å and in none at 3.90 Å. The real crystal's pattern can be another.", "The remaining notes are on the crystal's structure and ground state.", "r²SCAN+rVV10 can give a metal moments that are too large, or that the real one lacks, and can choose the wrong order."], "structure": {"origin_choice": 2, "cell": {"a": 3.901, "c": 11.581}, "sites": [["Sr", "2c", 0.25, 0.25, 0.2569], ["Mn", "2a", 0.75, 0.25, 0], ["Ga", "2b", 0.75, 0.25, 0.5], ["P", "2c", 0.25, 0.25, 0.8762]], "relaxed_in": "r²SCAN+rVV10", "starting_structure": "a calculated one from the Alexandria database"}, "values": {"is_altermagnet": false, "largest_spin_moment_within_a_sphere_μB": 3.54}, "ground_state": {"method": "r²SCAN+rVV10", "program": "dft", "energy_above_hull_meV_per_atom": 124, "magnetic_order": "antiferromagnetic"}, "notes_on_the_results": {"notes": ["It isn't an altermagnet, since an inversion takes one spin's atoms to the other's, which makes the two spins' bands the same at every k-point. None of the orders that were searched is one."]}}